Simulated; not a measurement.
{"formula": "RbScSnCl6", "space_group": "P312", "property": "band gap under pressure", "method": {"name": "r²SCAN+rVV10, from cells of slightly less and more volume with the shape and atoms relaxed, at 0 K", "program": "dft", "known_error": "In our tests of r²SCAN on nine mostly stiff crystals without moments, the gap's dE/d ln V was on average 1.0 eV from the measured one and its dE/dP 7 meV per GPa, though a soft crystal's error per GPa can be many times that."}, "notes": ["The slopes leave out spin–orbit coupling, which can change them.", "The remaining notes are on the crystal's structure and ground state.", "The gap of a halide in r²SCAN+rVV10 is typically 25 to 35% too narrow, by our tests."], "caution": "Some of these results are doubtful; see the notes after them.", "structure": {"cell": {"a": 7.024, "c": 6.703}, "sites": [["Rb", "1a", 0, 0, 0], ["Sc", "1d", "1/3", "2/3", 0.5], ["Sn", "1f", "2/3", "1/3", 0.5], ["Cl", "6l", 0.0348, 0.3887, 0.2827]], "relaxed_in": "r²SCAN+rVV10", "starting_structure": "a calculated one from the Alexandria database"}, "values": {"gap_slope_with_pressure_meV_per_GPa": -114, "gap_slope_with_log_volume_eV": 1.41, "least_direct_gap_slope_with_log_volume_eV": 1.59, "hydrostatic_bulk_modulus_GPa": 12.4}, "ground_state": {"method": "r²SCAN+rVV10", "program": "dft", "energy_above_hull_meV_per_atom": 44, "band_gap_eV": 3.25, "band_gap_with_spin_orbit_eV": 3.22, "magnetic_order": "none"}, "notes_on_the_results": {"notes": ["With 2% less and more volume (steps of 0.02 in ln V), and the shape and atoms relaxed, the pressure changes by +0.26 and −0.23 GPa, which is a bulk modulus of 12.4 GPa. Each 1% of volume changes a by −0.01% and c by 1.02%.", "The r²SCAN+rVV10 gap changes by −28 meV when squeezed and by +28 meV when stretched, so dE/d ln V is 1.41 eV and dE/dP is −113.9 meV per GPa.", "The least direct gap changes by −31 meV when squeezed and by +33 meV when stretched, so its dE/d ln V is 1.59 eV and its dE/dP is −128.7 meV per GPa.", "Its elastic constants didn't settle whether the structure is mechanically stable, and these results are for it with its symmetry kept."]}, "run_times": {"this_property": ["r²SCAN+rVV10 relaxation in a fixed cell, 5 runs (9 atoms, 150 k-points): from 10 s to 23 s (both of those: 1 step) on 16 vCPUs (Intel Xeon), summing to 82 s.", "r²SCAN+rVV10 single point with band energies, 3 runs (9 atoms, 4×4×4 k-mesh, bands at 28 k-points): 14 to 22 s each on 4 vCPUs (Intel Xeon), summing to 51 s.", "Together these used 25 vCPU-minutes."]}}